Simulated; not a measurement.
{"formula": "KAg2Cd2F7", "space_group": "Imm2", "property": "spin–orbit splittings at the band edges", "method": {"name": "r²SCAN with spin–orbit coupling", "program": "dft", "known_error": "In our tests on 11 semiconductors with no atom heavier than tellurium, r²SCAN's split-off energies were typically 5% under the measured ones (in Carrier and Wei, arXiv:cond-mat/0403409), while its gaps are usually too narrow, and its spin splittings have had only one test against measurement (Sakano et al., arXiv:1205.3005)."}, "notes": ["The bands, and so the gap, were made self-consistent with spin–orbit coupling, with no atom moved.", "Coordinates of k are in the reciprocal axes of the conventional cell.", "The remaining notes are on the crystal's structure and ground state.", "r²SCAN puts Cu's and Ag's filled d levels too high, so such a compound's gap is typically 1 to 2 eV too narrow, and can close."], "values": {"r²SCAN_gap_without_the_coupling_eV": 1.19, "r²SCAN_gap_with_the_coupling_eV": 1.15, "valence_top_at": "zone-boundary point k = (0.5, 0.5, 0.5)", "conduction_bottom_at": "Γ", "valence_spin_splitting_meV": 0, "conduction_spin_splitting_meV": 0, "conduction_spin_splitting_coefficient_α_eV_Å": "under 0.05"}, "structure": {"cell": {"a": 4.351, "b": 20.219, "c": 4.603}, "sites": [["K", "2a", 0, 0, 0], ["Ag", "4d", 0, 0.2735, 0.4551], ["Cd", "4d", 0, 0.3932, 0.9559], ["F", "2b", 0, 0.5, 0.9085], ["F", "4d", 0, 0.1044, 0.4477], ["F", "4d", 0, 0.2811, 0.955], ["F", "4d", 0, 0.3945, 0.4513]], "relaxed_in": "r²SCAN", "starting_structure": "a calculated one from the Alexandria database"}, "ground_state": {"method": "r²SCAN", "program": "dft", "energy_above_hull_meV_per_atom": 76, "magnetic_order": "none"}, "notes_on_the_results": {"notes": ["Without the coupling, neither edge is a threefold level that lies clear of the other bands, so no split-off energy is given.", "Spins at the valence edge: the band's two branches lie within 1 meV of each other. The edge is a valley away from the k-points at which time reversal makes them meet, so it has no linear coefficient.", "Spins at the conduction edge: the band's two branches lie within 1 meV of each other. Near Γ they have no splitting that is linear in k, or one with a coefficient under 0.05 eV Å."]}, "run_times": {"this_property": ["r²SCAN+SOC single point with band energies (12 atoms, 48 k-points, with a search for the band edges over many further k-points): 63 s on 16 vCPUs (Intel Xeon)."]}}